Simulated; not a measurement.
{"step": "NHNH* → 2 NH*", "face": "Mo(111)", "about": "Part of a network of reactions for the thermal atomic layer deposition of Mo on itself. The slab was cut from the crystal at rev-vdW-DF2's lattice (a = 3.149 Å), and is 9.7 Å thick, with its lowest 50% of atoms held. In rev-vdW-DF2 its surface energy is 8% above that of the lowest face that was tried, (110). In rev-vdW-DF2's tests of this slab with Cl, CO and an adatom, a finer k-mesh than the energies' moved an energy of adsorption by up to 0.03 eV (1.5%), a wider cell (where the site was the same) by 0.010 eV (0.6%), and more held layers by 0.06 eV (3.7%), where the percentages are of those energies' mean size.", "method": "Plane-wave PAW DFT in our DFT code. rev-vdW-DF2 made the structures and vibrations, from starts that learned potentials proposed, and r²SCAN+rVV10, optB88-vdW and RPBE are single points on those structures. optB88-vdW is close kin to rev-vdW-DF2, so their agreement shows little, and RPBE has no dispersion, so it binds large fragments too weakly. A star marks what is adsorbed. Each fragment is alone in its cell on a clean face, where a film that grows is crowded and rough. Energies are electronic, with no zero-point energy unless they say so. The slab is Mo84, with its lowest 42 atoms held, in a cell of 1.20 nm² by 25 Å, with a dipole correction. Its k-mesh is 2×2 shifted for structures and 3×3 shifted for energies, which are extrapolated from a Gaussian smearing of 0.2 eV. Each energy had a search for lower electronic states. rev-vdW-DF2's also tested for a magnet, and the other methods have spin only where it found one. Wavenumbers are with the slab held still, so by the reduced mass the stretch of a bond to one of its atoms is too low, by up to about half where that atom is much the lighter. Reactants and products are each at their lowest found, and apart, from runs that aren't among those timed here. Free molecules and solids were relaxed in rev-vdW-DF2 too, in cells and meshes of their own, and each method has one cutoff for them and the slab. Atoms count as bonded within 1.22 times the sum of their covalent radii plus 0.1 Å, and hollows of different stacking aren't told apart.", "search": "The learned potential PET-MAD began 18 scans and 40 guesses with the bonds half made, and refined the lowest, which it also tried at 24 other places. Another learned potential climbed from 32 copies of the lowest tops. DFT tried 2 of the lowest paths, and a lower one may exist. Moves between sites and conformers are taken to be faster than the step. One calculator jumped between all these structures, which is the likely cause of any warning on its trajectory's energy.", "known_errors": ["Against 15 barriers of small molecules on Ru, Rh, Ir and NiAl, derived from measurements (three are those of functionals that match molecular beams, one of them RPBE), the mean absolute error was 0.41 eV (46% of the mean size) in rev-vdW-DF2, 0.50 (55%) in r²SCAN+rVV10, 0.35 (39%) in optB88-vdW and 0.16 (18%) in RPBE. On average rev-vdW-DF2 put the 7 from the gas 0.56 eV (77%) too low, the 5 splittings on the surface 0.29 eV (31%) too low and the 3 recombinations 0.28 eV (22%) too high. In rev-vdW-DF2, 29 differences between them of over 0.2 eV (0.87 on average) were 58% off, and 86% had the right sign. So rev-vdW-DF2 missed our pass mark (0.2 eV and 25%, with differences under 50% off and 85% right in sign). RPBE met it. Trends between faces are barely tested. No measured case had a halogen, a precursor or a large ligand, or was on Mo or a silicide.", "A random 162 steps were searched again on PET-MAD alone, about three times as hard and from another seed. In rev-vdW-DF2 its top was over 0.1 eV lower (about 14% of a typical barrier) in 24, and that much higher in 11. Only 10 of the lower ones were converged saddles that lead to the products, and those were at most 0.5 eV lower.", "As a test of the program alone, VASP made r²SCAN+rVV10 single points on the same structures for 1099 steps of smaller fragments without spin. Its barriers differed from our DFT code's by a mean 0.004 eV (0.6% of their mean size), and by at most 0.03."], "outcome": "The top is a saddle that was converged on DFT's forces, with a negative curvature along its mode. DFT relaxations from its two sides gave the structures before and after it. Those could stop at 0.05 eV/Å, so either may be a shelf and no true minimum.", "top_above_the_reactants_eV": {"rev-vdW-DF2": 0.27, "r²SCAN+rVV10": 0.31, "optB88-vdW": 0.25, "RPBE": 0.43, "range": "0.18 eV, 57% of their mean size (0.06 eV without RPBE)"}, "top_above_the_free_molecule_eV": {"rev-vdW-DF2": -2.76, "r²SCAN+rVV10": -2.98, "optB88-vdW": -2.75, "RPBE": -1.79, "range": "1.19 eV, 46% of their mean size (0.23 eV without RPBE)", "signs": "agree"}, "reaction_energy_eV": {"rev-vdW-DF2": -2.08, "r²SCAN+rVV10": -2.15, "optB88-vdW": -2.03, "RPBE": -1.69, "range": "0.46 eV, 23% of their mean size (0.12 eV without RPBE)", "signs": "agree"}, "rates": {"about": "By transition-state theory, at kT/h over the highest in free energy of the top and the two sides, with no tunnelling, diffusion or count of equivalent paths. Where two fragments meet, a constant is per site, and is to be multiplied by both coverages. The adsorbate's atoms vibrate harmonically on a rigid slab, with imaginary modes and those under 50 cm⁻¹ raised to that, which understates the entropy of what is loosely bound.", "°C": [200, 300, 400], "forward": {"rev-vdW-DF2_zero_point_change_to_the_top_eV": -0.08, "rev-vdW-DF2_prefactor_over_the_top_at_300_°C_per_s": "7.3e+12", "log10_rate_constant_per_s": {"rev-vdW-DF2": [10.8, 11.2, 11.5], "r²SCAN+rVV10": [10.4, 10.9, 11.2], "optB88-vdW": [11.1, 11.4, 11.7], "RPBE": [9.1, 9.8, 10.3], "range": [2.0, 1.6, 1.4], "range_without_RPBE": [0.7, 0.5, 0.5]}}, "backward": {"rev-vdW-DF2_zero_point_change_to_the_top_eV": 0.0, "rev-vdW-DF2_prefactor_over_the_top_at_300_°C_per_s": "1.1e+13", "log10_rate_constant_per_s": {"rev-vdW-DF2": [-12.0, -7.6, -4.5], "r²SCAN+rVV10": [-13.2, -8.6, -5.3], "optB88-vdW": [-11.2, -6.9, -4.0], "RPBE": [-9.5, -5.6, -2.8], "range": [3.7, 3.0, 2.5], "range_without_RPBE": [2.0, 1.7, 1.3]}}, "from_the_gas": {"about": "Of an ideal gas that is trapped at every collision, and then either leaves or takes this step, on 15 sites a nm².", "collisions_per_site_and_s_at_10_Pa": [15000.0, 13000.0, 12000.0], "log10_chance_per_collision": {"rev-vdW-DF2": [0.0, 0.0, 0.0], "r²SCAN+rVV10": [0.0, 0.0, 0.0], "optB88-vdW": [0.0, 0.0, 0.0], "RPBE": [0.0, 0.0, 0.0], "range": [0.0, 0.0, 0.0], "range_without_RPBE": [0.0, 0.0, 0.0]}}}, "in_rev-vdW-DF2": {"apart": {"NHNH*": "N to 2 Mo (×2)", "NH*": "N to 4 Mo"}, "along_the_path": {"before": {"eV_against_the_top_on_the_structures_mesh": -0.08, "parting_N1–N3_Å": 1.53, "bonded": "N to 3 Mo (×2)"}, "top": {"eV_against_the_top_on_the_structures_mesh": 0.0, "parting_N1–N3_Å": 1.77, "bonded": "N to 3 Mo (×2)"}, "after": {"eV_against_the_top_on_the_structures_mesh": -1.88, "parting_N1–N3_Å": 3.01, "bonded": "N to 3 Mo (×2)"}}, "at_the_top": {"bonds_to_the_slab_Å": {"N1–Mo(s)": [2.27, 2.28, 2.3], "N3–Mo(s)": [2.27, 2.28, 2.31]}, "own_bonds_Å": {"N1–H2": 1.03, "N1–N3": 1.77, "N3–H4": 1.03}, "bader_charge_e": -1.23, "bader_charges_e": {"N1": -0.95, "H2": 0.34, "N3": -0.95, "H4": 0.34}, "work_function_eV": {"clean": 4.27, "with_it": 3.87}, "d_band_centre_of_the_bonded_atoms_when_clean_eV": -0.14, "largest_move_of_a_slab_atom_Å": 0.27, "wavenumbers_cm-1": "477i 195 249 301 362 447 665 711 1051 1085 3240 3248", "structure_Å": "N1 0.00 0.00 1.01; H2 0.01 -0.25 2.02; N3 -1.34 1.16 1.01; H4 -1.58 1.13 2.01; Mo(s) 0.51 -1.45 -0.67; Mo(s) 1.98 0.55 0.05; Mo(s) -1.91 -0.86 0.04; Mo(s) -2.84 1.45 -0.68; Mo(s) -1.08 3.20 0.05"}}, "notes": ["No barrier was sought between the gas and its adsorbed state."], "run_times": ["a search for a fragment's poses with the learned potential PET-MAD (88 atoms): 189 s on 16 vCPUs (Intel Xeon).", "a search for a step's saddles with the learned potential PET-MAD (88 atoms): 1,051 s on 16 vCPUs (AMD EPYC).", "rev-vdW-DF2 search for a saddle and its ends in our DFT code, with the learned potential PET-MAD choosing the steps (88 atoms): 3,001 s on 16 vCPUs (Intel Xeon).", "rev-vdW-DF2 relaxation of a slab in our DFT code (84 atoms): 71 s on 16 vCPUs (Intel Xeon).", "rev-vdW-DF2 single point on a slab in our DFT code, with a search for lower electronic states, 3 runs (84 to 88 atoms): 55 to 929 s each on 16 vCPUs (AMD EPYC, Intel Xeon).", "r²SCAN+rVV10 single point on a slab in our DFT code, with a search for lower electronic states, 2 runs (84 to 88 atoms): 183 to 714 s each on 16 vCPUs (AMD EPYC, Intel Xeon).", "optB88-vdW single point on a slab in our DFT code, with a search for lower electronic states, 2 runs (84 to 88 atoms): 81 to 312 s each on 16 vCPUs (Intel Xeon).", "RPBE single point on a slab in our DFT code, with a search for lower electronic states, 2 runs (84 to 88 atoms): 123 to 168 s each on 16 vCPUs (AMD EPYC, Intel Xeon).", "searches for saddles and their ends with a learned potential, and not DFT (88 atoms): 14 s on one shared H100.", "rev-vdW-DF2 force constants of an adsorbate by finite differences in our DFT code (88 atoms): 731 s on 16 vCPUs (AMD EPYC)."]}